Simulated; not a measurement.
{"formula": "LaPt2SnP", "space_group": "P4/nmm", "property": "band gap", "method": {"name": "HSE06, without phonons or spin–orbit coupling", "program": "dft", "known_error": "In our tests HSE06 closed several narrow gaps, of up to 0.3 eV, and an optical one of 0.75 eV. A zero can also be false where the real crystal has a lower symmetry."}, "values": {"band_gap_eV": 0.0, "band_gap_with_spin_orbit_eV": null}, "structure": {"origin_choice": 2, "cell": {"a": 4.507, "c": 10.075}, "sites": [["La", "2c", 0.25, 0.25, 0.2676], ["Pt", "2a", 0.75, 0.25, 0], ["Pt", "2c", 0.25, 0.25, 0.591], ["Sn", "2c", 0.25, 0.25, 0.8589], ["P", "2b", 0.75, 0.25, 0.5]], "relaxed_in": "r²SCAN", "starting_structure": "a calculated one from the Open Quantum Materials Database"}, "ground_state": {"method": "r²SCAN", "program": "dft", "energy_above_hull_meV_per_atom": 109, "band_gap_eV": 0.0, "band_gap_with_spin_orbit_eV": 0.0, "magnetic_order": "none"}, "notes_on_the_results": {"notes": ["HSE06 with spin–orbit coupling wasn't run, since so plain a metal would have no gap with it either."]}, "run_times": {"this_property": ["HSE06 single point with band energies (10 atoms, 72 k-points, bands at 7 k-points): 14 s on 16 vCPUs (AMD EPYC)."]}}